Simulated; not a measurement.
{"formula": "Pd5InAs", "space_group": "P4/mmm", "property": "vacancy", "of": {"defect": "In vacancy", "charge": 0}, "method": {"name": "r²SCAN supercell, relaxed in a fixed cell", "program": "dft", "known_error": "In 25 pure metals the vacancy's energy was 0.3 eV from the measured one on average and up to 1.1 eV off; no alloy or metallic compound was checked, and of magnetic compounds only two oxides, whose O vacancies were 0.3 and 0.9 eV too high."}, "notes": ["It is in a supercell of 56 atoms that repeats every 10.7 Å.", "In the compound the chemical potential of In is at most its element's, and wherever it is lower, the vacancy costs less by as much."], "values": {"formation_energy_with_its_atom_put_in_its_element_eV": 3.29, "the_same_with_no_atom_moved_eV": 3.34, "element_as": "tetragonal In (space group I4/mmm)", "change_of_net_moment_muB": 0.0}, "structure": {"cell": {"a": 4.01, "c": 7.035}, "sites": [["Pd", "1a", 0, 0, 0], ["Pd", "4i", 0, 0.5, 0.2881], ["In", "1c", 0.5, 0.5, 0], ["As", "1b", 0, 0, 0.5]], "relaxed_in": "r²SCAN", "starting_structure": "a calculated one from the Materials Project"}, "ground_state": {"method": "r²SCAN", "program": "dft", "energy_above_hull_meV_per_atom": 0, "magnetic_order": "none"}, "notes_on_the_results": {"notes": ["Relaxing moves the nearest atoms: 12 Pd by 0.02 Å inwards.", "A learned potential (PET-OMat) gave DFT its first guess, and found no other low minimum by pushing the atoms around this vacancy."]}, "run_times": {"this_property": ["The learned potential PET-OMat, relaxations of a supercell with a vacancy (55 atoms, 1 defect position): 36 s on 16 vCPUs (AMD EPYC).", "r²SCAN relaxation in a fixed cell, 2 runs (16 k-points, 4 steps): 25 s (56 atoms) and 28 s (55 atoms) on 16 vCPUs (Intel Xeon).", "r²SCAN single point, 3 runs (55 atoms): from 27 s (16 k-points, spin-polarised) to 99 s (192 k-points) on 16 vCPUs (Intel Xeon), summing to 2.9 min.", "r²SCAN single point, 3 runs: from 8 s (7 atoms, 128 k-points) to 46 s (55 atoms, 16 k-points) on 4 vCPUs (Intel Xeon), summing to 81 s.", "Together these used 76 vCPU-minutes.", "Its runs, timed or not, include those on the perfect crystal, but not any shared ones behind its element's energy."]}}